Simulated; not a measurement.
{"formula": "Tl2PbThSe4", "space_group": "P2/m", "property": "refractive index and optical absorption", "method": {"name": "r²SCAN+rVV10 by independent particles, moved to HSE06's gap, without excitons, local fields, phonons or spin–orbit coupling", "program": "dft", "known_error": "In our tests on 54 crystals with direct gaps over 1.2 eV, it missed the refractive index measured below the gap by 3% on average, while Abbe numbers were about a quarter too high, and absorption near the edge was often only half the measured."}, "notes": ["If p, d or f levels of Tl and Pb form a band edge, spin–orbit coupling mixes them, which can brighten a weak or forbidden transition, though not one that parity forbids, and can shrink the spread between polarisations.", "The onsets share the error of HSE06's gap. In our tests on 56 compounds of Tl, Pb or Bi, HSE06 without spin–orbit coupling missed the measured gap by 0.5 eV on average, and was usually too wide.", "Coordinates of k are in the reciprocal axes of the conventional cell.", "The remaining notes are on the crystal's structure and ground state.", "Without spin–orbit coupling, the gap in r²SCAN+rVV10 of a compound of Pb, Bi or Po can be far wider than the real one, as it is in PbTe and Bi₂Te₃.", "With spin–orbit coupling a gap in r²SCAN+rVV10 is usually too narrow, so it needn't be nearer the real one than the gap without."], "caution": "Some of these results are doubtful; see the notes after them.", "structure": {"cell": {"a": 7.525, "b": 4.34, "c": 7.965, "beta": 107.95}, "sites": [["Tl", "1a", 0, 0, 0], ["Tl", "1e", 0.5, 0.5, 0], ["Pb", "1f", 0, 0.5, 0.5], ["Th", "1g", 0.5, 0, 0.5], ["Se", "2m", 0.2565, 0, 0.7173], ["Se", "2n", 0.2753, 0.5, 0.2865]], "relaxed_in": "r²SCAN+rVV10", "starting_structure": "a calculated one from the Alexandria database"}, "values": {"refractive_index_at_long_wavelengths": 3.01, "electronic_permittivity": 9.05, "refractive_index_at_589_nm": 3.54, "refractive_index_at_589_nm_by_polarisation": {"at 34° from c": 3.4, "at 51° from a": 3.54, "along b": 3.69}, "birefringence_at_long_wavelengths": 0.025, "birefringence_at_589_nm": 0.287, "abbe_number": null, "onset_of_direct_absorption_at_1_per_μm_eV": 2.05, "onset_above_band_gap_eV": 0.49, "onset_of_direct_absorption_at_10_per_μm_eV": 2.78, "direct_absorption_at_589_nm_per_μm": 1.5, "efficiency_of_an_ideal_solar_cell_0.5_μm_thick_by_direct_absorption_percent": 17.0}, "ground_state": {"method": "r²SCAN+rVV10", "program": "dft", "energy_above_hull_meV_per_atom": 7, "magnetic_order": "none"}, "notes_on_the_results": {"notes": ["Every transition is moved up by 0.22 eV, which makes the least direct gap 1.85 eV, as in HSE06. The band gap in HSE06 is 1.56 eV, and without phonons nothing is absorbed between the two.", "The transition across r²SCAN+rVV10's least direct gap, at the zone-boundary point k = (0.5, 0, −0.5), is weak: its Kane energy 2|p|²/m is 0.14 eV, as a mean over polarisations. The first transition at that point whose mean Kane energy is 1 eV or more lies 0.64 eV higher.", "Some polarisation reaches 1 per μm at 1.92 eV, and at 2.44 eV all of them do, a spread of 0.52 eV. The first polarisation lies at 45° from c and the last at 32° from a, 85° apart.", "Up to 9 eV, the mean ε₂, smoothed by 0.1 eV, has a peak of 20 at 4.2 eV.", "Light of 589 nm lies above the direct gap, so the index there is the real part of a complex one, which we haven't tested and which can change fast with the wavelength. The mean index rises by 0.3888 from 656 to 486 nm, for an Abbe number of 6.6, which doesn't count, since the crystal absorbs at or near those wavelengths.", "Sunlight (AM1.5G) offers 26.7 mA/cm² above the band gap of 1.56 eV, of which a film 500 nm thick on a mirror, with no reflection at its front, absorbs 14.7 by direct transitions. With only the radiative loss of a perfect absorber with that gap, a film's efficiency would be 17.0%.", "Spin–orbit coupling, which is left out, narrows the least direct gap by 0.27 eV, and may move the onsets by as much. The absorption at 589 nm could then be much stronger. A solar cell's efficiency could be far from this one."]}, "run_times": {"this_property": ["HSE06 single point with band energies (8 atoms, 54 k-points, bands at 6 k-points): 17 s on 16 vCPUs (AMD EPYC).", "r²SCAN+rVV10 single point with independent-particle optics (8 atoms, 72 k-points, 36-point k-mesh for the optics, 114 bands, k·p interpolation between the k-points): 2.0 min on 4 vCPUs (Intel Xeon).", "r²SCAN+rVV10 single point with independent-particle optics (8 atoms, 72 k-points, 1 k-point for the optics, 28 empty bands): 52 s on 4 vCPUs (Intel Xeon).", "Together these used 16 vCPU-minutes."]}}